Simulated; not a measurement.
{"formula": "AlNb3(AsO4)6", "space_group": "R3", "property": "electric field gradients and quadrupole couplings", "method": {"name": "r²SCAN", "program": "dft", "known_error": "In our tests on 74 crystals, 83 quadrupole couplings of various elements lay typically 10% from the measured ones, and within 25% four times in five, though small ones can be far off."}, "notes": ["The gradients are for atoms at rest. Vzz is the tensor's principal value of largest size. A coupling is the size of eQVzz/h, for the isotope's tabulated quadrupole moment Q (Stone, IAEA, INDC(NDS)-0833, 2021). A site's number counts its element's sites in the structure's order.", "The remaining notes are on the crystal's structure and ground state.", "In a wide-gap oxide of Ti, V, Nb, Ta, Mo or W, the gap in r²SCAN is typically 0 to 15% below the measured edge of absorption, by our tests."], "structure": {"cell": {"a": 8.75, "c": 23.016}, "sites": [["Al", "3a", 0, 0, 0.0011], ["Nb", "3a", 0, 0, 0.2171], ["Nb", "3a", 0, 0, 0.4968], ["Nb", "3a", 0, 0, 0.7113], ["As", "9b", 0.0091, 0.735, 0.1013], ["As", "9b", 0.0161, 0.2951, 0.6078], ["O", "9b", 0.0208, 0.1943, 0.5457], ["O", "9b", 0.0692, 0.8537, 0.7556], ["O", "9b", 0.0882, 0.8837, 0.0491], ["O", "9b", 0.1579, 0.4773, 0.9317], ["O", "9b", 0.1548, 0.6665, 0.1128], ["O", "9b", 0.1608, 0.6834, 0.8323], ["O", "9b", 0.196, 0.4608, 0.3264], ["O", "9b", 0.2035, 0.0834, 0.9541]], "relaxed_in": "r²SCAN", "starting_structure": "a guess, made by putting other elements into another crystal's structure, and relaxing or resizing it with learned potentials"}, "values": {"sites": {"Al": {"Vzz_1e21_V_per_m2": 0.033, "asymmetry": 0.0, "isotope": "27Al", "quadrupole_coupling_size_MHz": 0.118, "highest_NQR_line_MHz": 0.035}, "Nb1": {"Vzz_1e21_V_per_m2": -0.32, "asymmetry": 0.0, "isotope": "93Nb", "quadrupole_coupling_size_MHz": 2.48, "highest_NQR_line_MHz": 0.413}, "Nb2": {"Vzz_1e21_V_per_m2": -0.9, "asymmetry": 0.0, "isotope": "93Nb", "quadrupole_coupling_size_MHz": 6.97, "highest_NQR_line_MHz": 1.16}, "Nb3": {"Vzz_1e21_V_per_m2": 3.88, "asymmetry": 0.0, "isotope": "93Nb", "quadrupole_coupling_size_MHz": 30.0, "highest_NQR_line_MHz": 5.0}, "As1": {"Vzz_1e21_V_per_m2": -7.18, "asymmetry": 0.25, "Vzz_axis": "towards a neighbouring O", "isotope": "75As", "quadrupole_coupling_size_MHz": 54.0, "highest_NQR_line_MHz": 27.3}, "As2": {"Vzz_1e21_V_per_m2": -8.19, "asymmetry": 0.33, "Vzz_axis": "towards a neighbouring O", "isotope": "75As", "quadrupole_coupling_size_MHz": 61.6, "highest_NQR_line_MHz": 31.3}, "O1": {"Vzz_1e21_V_per_m2": 12.6, "asymmetry": 0.14, "isotope": "17O", "quadrupole_coupling_size_MHz": 7.82, "highest_NQR_line_MHz": 2.34}, "O2": {"Vzz_1e21_V_per_m2": 12.5, "asymmetry": 0.08, "isotope": "17O", "quadrupole_coupling_size_MHz": 7.72, "highest_NQR_line_MHz": 2.31}, "O3": {"Vzz_1e21_V_per_m2": 15.1, "asymmetry": 0.13, "isotope": "17O", "quadrupole_coupling_size_MHz": 9.33, "highest_NQR_line_MHz": 2.79}, "O4": {"Vzz_1e21_V_per_m2": 12.4, "asymmetry": 0.13, "isotope": "17O", "quadrupole_coupling_size_MHz": 7.66, "highest_NQR_line_MHz": 2.29}, "O5": {"Vzz_1e21_V_per_m2": 12.4, "asymmetry": 0.13, "isotope": "17O", "quadrupole_coupling_size_MHz": 7.67, "highest_NQR_line_MHz": 2.29}, "O6": {"Vzz_1e21_V_per_m2": 12.8, "asymmetry": 0.12, "isotope": "17O", "quadrupole_coupling_size_MHz": 7.92, "highest_NQR_line_MHz": 2.37}, "O7": {"Vzz_1e21_V_per_m2": 12.8, "asymmetry": 0.11, "isotope": "17O", "quadrupole_coupling_size_MHz": 7.9, "highest_NQR_line_MHz": 2.36}, "O8": {"Vzz_1e21_V_per_m2": 15.4, "asymmetry": 0.11, "isotope": "17O", "quadrupole_coupling_size_MHz": 9.55, "highest_NQR_line_MHz": 2.86}}}, "ground_state": {"method": "r²SCAN", "program": "dft", "energy_above_hull_meV_per_atom": 0, "magnetic_order": "none"}, "notes_on_the_results": {"notes": ["By Löwdin's projections, As1's p orbital along the axis of Vzz holds 0.64 electrons, and the two across it 0.64 each on average; As2's p orbital along the axis of Vzz holds 0.64 electrons, and the two across it 0.64 each on average. These counts move charge from anions to cations, so they compare only between sites with like neighbours, and to about 0.03 electron. In our tests an imbalance of under 0.2 electron followed the gradient poorly."]}, "run_times": {"this_property": ["r²SCAN single point with electric field gradients (34 atoms, 98 k-points): 21 s on 16 vCPUs (AMD EPYC).", "r²SCAN single point (34 atoms, 98 k-points): 25 s on 16 vCPUs (AMD EPYC).", "Together these used 12 vCPU-minutes."]}}